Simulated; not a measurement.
{"formula": "BaCuZnSn2", "space_group": "I-4m2", "property": "optical response and colour of a metal", "method": {"name": "r²SCAN", "program": "dft", "known_error": "In our tests on 21 metals, its reflectance near 633 nm missed the measured one by 4 percentage points in the median, but by 19 to 28 in copper, TiN and AuAl₂, and in an earlier test by 38 in VN."}, "notes": ["The spectrum is that of independent particles, without local fields or spin–orbit coupling. The free electrons' damping isn't calculated, but taken as 0.1 eV. The transitions between bands are smeared by 0.1 eV, and their lifetimes, which would smooth peaks and dips, are left out.", "A reflectance is a flat surface's at normal incidence, and the colour is that of its mirror reflection in daylight. They and ε are means over polarisations. The film is free-standing and has that mean ε, and the sunlight is AM1.5G. The sphere is far smaller than the wavelength, and a value for a range is a mean over photon energy.", "r²SCAN puts the filled d bands of Cu too high, so any transitions from them begin too low, in a true metal by some tenths of an eV.", "The lowest plasmon is taken as the first energy at which ε₁ rises through zero with an ε₂ under 2, or under 5 if that zero is sharp. The strongest peak of energy loss can lie far higher. Over 8 eV ε₁ often grazes zero, so the plasmon can be many eV wide, and another zero could have counted. Its energy hasn't been tested against measurement."], "values": {"unscreened_plasma_energy_of_free_electrons_eV": 4.5, "least_unscreened_plasma_energy_over_polarisations_eV": 4.07, "polarisation_of_plasmon_and_onset": "across c", "lowest_plasmon_eV": 11.68, "interband_onset_eV": null, "reflectance_percent": {"450 nm": 54, "550 nm": 55, "633 nm": 47, "650 nm": 47}, "permittivity_at_633_nm": {"ε1": 6.6, "ε2": 17}, "interband_ε2": {"0.5 eV": 34, "0.75 eV": 13, "1 eV": 12, "1.25 eV": 15, "1.5 eV": 16, "2 eV": 17, "3 eV": 14, "5 eV": 6.7}, "colour_CIELAB": {"L*": 78, "a*": -5, "b*": -1, "C*": 5}, "sunlight_absorbed_by_an_opaque_piece_percent": 46, "daylight_through_a_10_nm_film_percent": 21, "width_of_hyperbolic_range_eV": 0.0, "absorption_of_a_small_sphere_in_water_um2_per_um3": {"400 to 700 nm": 14, "700 to 1350 nm": 7.6}, "mean_interband_ε2_from_800_to_2500_nm": 16}, "structure": {"cell": {"a": 4.672, "c": 11.349}, "sites": [["Ba", "2a", 0, 0, 0], ["Cu", "2c", 0, 0.5, 0.25], ["Zn", "2d", 0, 0.5, 0.75], ["Sn", "4e", 0, 0, 0.3695]], "relaxed_in": "r²SCAN", "starting_structure": "a calculated one from the Alexandria database"}, "ground_state": {"method": "r²SCAN", "program": "dft", "energy_above_hull_meV_per_atom": 60, "magnetic_order": "none"}, "notes_on_the_results": {"notes": ["The free electrons' plasma energy is 4.50 eV (4.7 across c and 4.1 along c). The plasmon is given for light polarised across c, where the crystal conducts best. That polarisation's ε₁ first rises through zero at 1.22 eV, but with an ε₂ of 10 that is too damped to count as a plasmon. The lowest zero that is sharp, or has little loss, is the plasmon at 11.68 eV.", "Up to 8 eV, the mean ε₂ of the transitions between bands has a local peak of 23 at 2.3 eV. For light polarised across c, the ε₂ of the transitions between bands is already over 1 at 0.3 eV, the lowest energy that is looked at, so no onset is given. A clear window, in which it stays under 1 just above the plasmon, is looked for only where the plasmon lies under 5 eV.", "At 633 nm, by axis, ε is 9.9 + 14i across c and −0.05 + 22i along c. Depending on the polarisation, it reflects 43% across c and 56% along c, a contrast of 13 points.", "Between 0.5 and 5 eV, a small sphere of it in water absorbs with its most prominent peak at 1.15 eV, where its cross-section for each volume is 9.3 μm² per μm³ and ε is −2.2 + 10i for the polarisation that absorbs most. By 5 eV that cross-section has risen further, to 80. The sphere's plasmon needs ε₁ near −3.5 and a small ε₂.", "From 1.86 eV to 2.46 eV, ε₁ is negative for one polarisation and positive for another, and that is the widest of several such stretches. But to count as hyperbolic it has to be larger in size than ε₂ in both, and no such range is 0.05 eV wide. Within that stretch it comes nearest at 2.28 eV, where ε is 6.4 + 25i across c and −5.2 + 20i along c."]}, "run_times": {"this_property": ["r²SCAN single point with independent-particle optics (5 atoms, 512 k-points, 75 bands, k·p interpolation between the k-points): 63 s on 4 vCPUs (AMD EPYC)."]}}